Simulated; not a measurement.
{"formula": "LaSbTe", "space_group": "Pnma", "property": "Bader charges", "method": {"name": "r²SCAN+rVV10, with Bader's analysis of the density", "program": "our DFT code", "known_error": "In our tests on over 100 crystals, our DFT code's and VASP's mean charges of an element differed by 0.01 e in the median, and by about 0.3 e at most, in perchlorates, where our DFT code's match a calculation with all the electrons."}, "notes": ["A Bader charge is not an oxidation state: in a salt it's usually smaller, and in an alloy it also counts how the atoms share the space.", "Our own script averages the atoms' charges, and gives any maximum of the density on a bond between two like atoms of a non-metal or metalloid to those atoms.", "Electrons between the atoms, as in an electride, count as an atom's unless the density has a maximum there.", "The values leave out spin–orbit coupling."], "caution": "The crystal's structure or ground state is in some doubt; see the notes after the results.", "structure": {"cell": {"a": 19.326, "b": 4.393, "c": 4.422}, "sites": [["La", "4c", 0.1396, 0.25, 0.2364], ["Sb", "4c", 0.0013, 0.25, 0.723], ["Te", "4c", 0.3135, 0.25, 0.2378]], "relaxed_in": "r²SCAN+rVV10", "starting_structure": "a calculated one from the Materials Project"}, "values": {"mean_charges_e": {"La": 1.64, "Sb": -0.51, "Te": -1.13}, "mean_basin_volumes_Å3": {"La": 22.6, "Sb": 32.3, "Te": 38.9}}, "ground_state": {"method": "r²SCAN+rVV10", "program": "our DFT code", "energy_above_hull_meV_per_atom": 0, "magnetic_order": "none"}, "notes_on_the_results": {"notes": ["The remaining notes are on the crystal's structure and ground state.", "The ground state's bands, in r²SCAN+rVV10, touch or overlap only slightly, and that functional can close a real gap."]}, "run_times": {"this_property": ["Our DFT code, r²SCAN+rVV10 single point with Bader charges (12 atoms, 252 k-points): 18 s on 16 vCPUs (AMD EPYC)."]}}